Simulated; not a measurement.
{"formula": "HfTi3Mn2", "space_group": "P4/mmm", "property": "magnetic ground state among collinear orders", "method": {"name": "r²SCAN", "program": "dft", "known_error": "On metals of V to Ni other than oxides and halides in our tests, it told rightly whether a magnet has a net moment or is an antiferromagnet in 82 of 96, made strong magnets' net moments 14% too large on average, and gave moments to 13 of 22 that have no magnetic order. Its competing phases and elements may have used any of our builds. Put on one zero, their energies agreed within 0.13 meV per atom in nine of ten, but about one magnetic run in fifty ended in another state."}, "notes": ["The moments are spins alone, and a site's is that within a sphere whose radius is about 0.4 of its atom's shortest bond.", "A label such as Ti1 counts that element's sites, in the structure's order.", "The values with spin–orbit coupling rest on a further run, with no atom moved and the spins started along c. All the others leave it out.", "Moments that are too large can reverse the polarisation's sign, as they do in iron.", "In our tests r²SCAN made most magnetic metals' net moments too large, a few by over half. A weak moment can be several times too large, and even a large one may not be real."], "caution": "Some of these results are doubtful; see the notes after them.", "values": {"magnetic_order": "ferrimagnetic", "kind_of_order_is_decided_in_this_method": true, "net_moment_μB_per_formula_unit": 2.49, "magnetisation_T": 0.3, "site_moments_μB": {"Hf": 0.09, "Ti1": -1.02, "Ti2": -0.65, "Mn": 2.79}, "spin_polarisation_at_fermi_level_percent": -37, "with_spin_orbit": {"sizes_of_spin_moments_μB": {"Ti": {"from": 0.65, "to": 1.04}, "Mn": 2.73}, "net_spin_moment_μB_per_formula_unit": 2.34}, "without_it_on_the_same_k_points": {"sizes_of_spin_moments_μB": {"Ti": {"from": 0.65, "to": 1.04}, "Mn": 2.74}, "net_spin_moment_μB_per_formula_unit": 2.33}, "list_of_orders": [{"order": "the ground state's order (spins opposed in all of the Mn–Ti1 pairs at 2.66 Å, none of the Mn–Mn pairs at 2.96 Å, none at 3.12 Å and none at 7.09 Å)", "energy_meV_per_magnetic_atom": 0}, {"order": "spins opposed in all of the Mn–Ti1 pairs at 2.66 Å, none of the Mn–Mn pairs at 2.96 Å, none at 3.12 Å and all at 7.09 Å", "energy_meV_per_magnetic_atom": 27}, {"order": "spins opposed in none of the Mn–Mn pairs at 2.96 Å, half at 3.12 Å and none at 7.09 Å (no moment on Ti)", "energy_meV_per_magnetic_atom": 174}]}, "structure": {"cell": {"a": 3.124, "c": 10.049}, "sites": [["Hf", "1a", 0, 0, 0], ["Ti", "1d", 0.5, 0.5, 0.5], ["Ti", "2h", 0.5, 0.5, 0.2017], ["Mn", "2g", 0, 0, 0.3527]], "relaxed_in": "r²SCAN", "starting_structure": "a calculated one from the Alexandria database"}, "ground_state": {"method": "r²SCAN", "program": "dft", "energy_above_hull_meV_per_atom": 71}, "notes_on_the_results": {"notes": ["By their coarse meshes of k-points, the list's energies can be several meV off.", "The polarisation is averaged over about 0.1 eV, and is negative since it favours the minority spin.", "This is the lowest state found from 15 collinear starts. The list's distances and energies, per Mn, are from rougher runs with fewer k-points, on the structure relaxed from parallel spins. Some spins of a parallel start turned over by themselves, so there is no relaxed parallel state to compare with. The list leaves out further states, from +178 up."]}}